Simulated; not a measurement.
{"formula": "Bi2MnSe4", "space_group": "C2/m", "property": "refractive index and optical absorption", "method": {"name": "r²SCAN+rVV10 by independent particles, moved to HSE06's gap, without excitons, local fields, phonons or spin–orbit coupling", "program": "dft", "known_error": "In our test on PbTe, whose gap spin–orbit coupling nearly closes, this method falsely made it a solar cell of 28% efficiency."}, "notes": ["In a magnet one shift for all transitions is crude, and those within an ion's own shell, which colour many such crystals, are missing. If p, d or f levels of Bi form a band edge, spin–orbit coupling mixes them, which can brighten a weak or forbidden transition, though not one that parity forbids, and can shrink the spread between polarisations.", "Spin–orbit coupling, which is left out, narrows the band gap by an estimated 0.45 eV, and may move the onsets by as much. A solar cell's efficiency could be far from this one.", "The onsets share the error of HSE06's gap. In our tests on 44 magnetic insulators of 3d metals, HSE06 missed the measured gap, mostly an edge of absorption, by 0.7 eV on average, and was usually too wide.", "The remaining notes are on the crystal's structure and ground state.", "Without spin–orbit coupling, the gap in r²SCAN+rVV10 of a compound of Pb, Bi or Po can be far wider than the real one, as it is in PbTe and Bi₂Te₃.", "With spin–orbit coupling a gap in r²SCAN+rVV10 is usually too narrow, so it needn't be nearer the real one than the gap without.", "r²SCAN+rVV10 can choose the wrong magnetic order, or give one to a crystal that really has none."], "caution": "Some of these results are doubtful; see the notes after them.", "structure": {"cell": {"a": 13.221, "b": 4.057, "c": 15.274, "beta": 115.54}, "sites": [["Bi", "4i", 0.2201, 0, 0.3714], ["Bi", "4i", 0.3518, 0, 0.1398], ["Mn", "2a", 0, 0, 0], ["Mn", "2c", 0, 0, 0.5], ["Se", "4i", 0.0144, 0, 0.1747], ["Se", "4i", 0.1663, 0, 0.6797], ["Se", "4i", 0.3425, 0, 0.9561], ["Se", "4i", 0.4015, 0, 0.557]], "relaxed_in": "r²SCAN+rVV10", "starting_structure": "a calculated one from the Materials Project"}, "values": {"refractive_index_at_long_wavelengths": 3.57, "electronic_permittivity": 12.8, "refractive_index_at_589_nm": 4.8, "refractive_index_at_589_nm_by_polarisation": {"at 35° from a": 4.69, "at 13° from c": 4.8, "at 17° from b": 4.91}, "birefringence_at_long_wavelengths": 0.234, "birefringence_at_589_nm": 0.221, "abbe_number": null, "onset_of_direct_absorption_at_1_per_μm_eV": 1.85, "onset_above_band_gap_eV": 0.39, "onset_of_direct_absorption_at_10_per_μm_eV": 2.08, "direct_absorption_at_589_nm_per_μm": 11, "efficiency_of_an_ideal_solar_cell_0.5_μm_thick_by_direct_absorption_percent": 19.8}, "ground_state": {"method": "r²SCAN+rVV10", "program": "dft", "energy_above_hull_meV_per_atom": 1, "magnetic_order": "antiferromagnetic"}, "notes_on_the_results": {"notes": ["Spin–orbit coupling takes much of r²SCAN+rVV10's gap, so this spectrum, which lacks it, may be far from the real one.", "Every transition is moved up by 0.48 eV, which makes the least direct gap 1.74 eV, as in HSE06. The band gap in HSE06 is 1.46 eV, and without phonons nothing is absorbed between the two.", "The transition across r²SCAN+rVV10's least direct gap is weak: its Kane energy 2|p|²/m is 0.23 eV, as a mean over polarisations. The first transition at that point whose mean Kane energy is 1 eV or more lies 0.75 eV higher.", "Some polarisation reaches 1 per μm at 1.80 eV, and at 1.94 eV all of them do, a spread of 0.13 eV. The first polarisation lies at 24° from a and the last at 22° from b, 80° apart.", "Up to 9 eV, the mean ε₂, smoothed, has a peak of 22 at 3.5 eV.", "Light of 589 nm lies above the direct gap, so the index there is the real part of a complex one, which we haven't tested and which can change fast with the wavelength. The mean index rises by 0.2700 from 656 to 486 nm, for an Abbe number of 14.1, which doesn't count, since the crystal absorbs at or near those wavelengths.", "Sunlight (AM1.5G) offers 30.5 mA/cm² above the band gap of 1.46 eV, of which a film 500 nm thick on a mirror, with no reflection at its front, absorbs 18.7 by direct transitions. With only the radiative loss of a perfect absorber with that gap, a film's efficiency would be 19.8%.", "The remaining notes are on the crystal's structure and ground state.", "The ground state's band edges weren't searched for again with spin–orbit coupling, so its gap with that may be too wide."]}, "run_times": {"this_property": ["HSE06 single point with band energies (28 atoms, 12 k-points, bands at 5 k-points, spin-polarised): 96 s on 32 vCPUs (AMD EPYC).", "PBEsol+U single point (28 atoms, 6 k-points, spin-polarised): 16 s on 4 vCPUs (AMD EPYC).", "HSE06 single point (28 atoms, 12 k-points, spin-polarised): 8.2 min on 32 vCPUs (AMD EPYC).", "r²SCAN+rVV10 single point with independent-particle optics, 2 runs (28 atoms, 72 k-points, spin-polarised): 2.0 min (1 k-point for the optics, 63 empty bands) and 81 min (153 empty bands) on 16 vCPUs (AMD EPYC).", "Together these used 27 vCPU-hours."]}}